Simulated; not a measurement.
{"formula": "RuAs2", "space_group": "Pnnm", "property": "vacancy", "of": {"defect": "As vacancy", "charge": 0}, "method": {"name": "r²SCAN supercell, relaxed in a fixed cell", "program": "dft", "known_error": "In 25 pure metals the vacancy's energy was 0.3 eV from the measured one on average and up to 1.1 eV off, and five vacancies other than O's in compounds with a gap were 0.2 to 1.1 eV too low; no alloy or metallic compound was checked, and of magnetic compounds only two oxides, whose O vacancies were 0.3 and 0.9 eV too high."}, "notes": ["It is in a supercell of 72 atoms that repeats every 10.9 Å.", "In the compound the chemical potential of As is at most its element's, and wherever it is lower, the vacancy costs less by as much.", "Only the neutral defect was calculated, though in a crystal with a gap a charged one may cost less."], "structure": {"cell": {"a": 5.435, "b": 6.202, "c": 3.001}, "sites": [["Ru", "2a", 0, 0, 0], ["As", "4g", 0.1708, 0.3668, 0]], "relaxed_in": "r²SCAN", "starting_structure": "a measured one from the Crystallography Open Database"}, "values": {"formation_energy_with_its_atom_put_in_its_element_eV": 3.46, "the_same_with_no_atom_moved_eV": 4.03, "element_as": "black As (space group Cmce, not its usual form)", "change_of_net_moment_muB": 1.0}, "ground_state": {"method": "r²SCAN", "program": "dft", "energy_above_hull_meV_per_atom": 0, "magnetic_order": "none"}, "notes_on_the_results": {"notes": ["Relaxing moves the nearest atoms: 3 Ru by 0.13 Å outwards on average; 1 As by 0.29 Å outwards.", "The crystal's gap in r²SCAN is 0.57 eV, and the vacancy leaves 1.0 empty states in it, about 0.4 eV above the valence band. Its filled levels lie in the valence band or near it, so any electrons that it frees lie that low, which doesn't rule out a deep donor.", "A learned potential (PET-OMat) gave DFT its first guess, and found no other low minimum by pushing the atoms around this vacancy.", "The remaining notes are on the crystal's structure and ground state.", "At its size, the gap in r²SCAN is typically 20 to 40% too narrow, by our tests, and can be under half the real one."]}, "run_times": {"this_property": ["The learned potential PET-OMat, relaxations of a supercell with a vacancy (71 atoms, 1 defect position): 32 s on 16 vCPUs (AMD EPYC).", "r²SCAN relaxation in a fixed cell, 3 runs (16 k-points): from 61 s (72 atoms, 4 steps) to 2.1 min (71 atoms, spin-polarised, 4 steps) on 16 vCPUs (AMD EPYC), summing to 4.7 min.", "r²SCAN single point, 4 runs (71 atoms, spin-polarised): from 82 s (16 k-points) to 2.7 min (32 k-points) on 16 vCPUs (AMD EPYC), summing to 7.5 min.", "r²SCAN single point (6 atoms, 192 k-points): 8 s on 4 vCPUs (AMD EPYC).", "Together these used 3.4 vCPU-hours.", "Its runs, timed or not, include those on the perfect crystal, but not any shared ones behind its element's energy."]}}